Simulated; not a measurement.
{"what": "Modifying a surface, as before an etch: H replaced by Cl, on Ge(110), with one H on each top Ge atom", "coverage": "9 exchanges in the cell, which is 6.6 per nm², or 3/2 for each (1×1) cell of the unreconstructed face", "series": "The coverage changes, through 1, 3, 6, 9 and 12 in the cell.", "method": "Plane-wave PAW DFT in our DFT code, with a smooth cutoff centred on 570 eV, a Γ-centred 3×3 mesh, a dipole correction, and Gaussian smearing of 0.02 eV, extrapolated to zero. Slabs and gases were relaxed in r²SCAN+rVV10. RPBE, rev-vdW-DF2 and HSE06 are single points on the r²SCAN+rVV10 structures and lattice, and of those only rev-vdW-DF2 has dispersion. The cell keeps the untreated lattice, so a modified layer can be strained. Energies have no zero-point, thermal or spin–orbit terms, and none is a barrier. Each slab's energy had a search for lower electronic states, spin-polarised ones included (a lighter one in HSE06). Each gas is the lowest of a few shapes, in each functional's own lowest spin, which needn't be the measured ground state.", "starting_surface": "Ge₆₀H₂₄, over 135.8 Å². The slab was cut from the bulk crystal, with 5 atomic layers and an H-capped back. The lowest layer and its H are held.", "search": "Basin hopping with short anneals, on the learned potentials PET-MAD-XS and PET-MAD-S (1.6), which have no spin, tried 11,836 structures, with the added atoms on the surface, in its bonds and beneath it. The lowest structures on like materials, at a lower coverage (repeated at other sites) and with other added elements were also tried here, first on a learned potential. The surface's own atoms could move, but none was added or lost beyond the exchange, which fixes only the net composition. A structure didn't count if a molecule had come off (but for a hydride that hydrogen bonds hold), if two like added atoms had bonded, if one lay among the held atoms, or if it stood over 6 Å above the starting top. DFT calculated 16 of them and relaxed 7, with PET-MAD-S choosing the optimiser's steps. The lowest in this cell needn't be the real surface's form, nor one that it can reach.", "known_errors": "This kind's check against measurements passed for structures, and missed for energies and levels. In r²SCAN+rVV10, 25 bond lengths of adatoms on metals, Si and Ge were off by a mean 1.3% (0.03 Å), and the commonest site was right in all 30 layers, though for I on Ni(100) the lowest structure was a rebuilt one, and not the measured overlayer. It overbound H, O, Cl and I on metals by a mean 12% of the bond to the free atom (0.41 eV in 14 cases, against a mark of 8%), and by 28% in the four with a halogen. On those 14, rev-vdW-DF2 erred by 12% and RPBE by 5%. They take the lowest calculated coverage, which can be below the measured one. In r²SCAN+rVV10, eight changes of a work function, ionisation energy or electron affinity were off by a mean 38% (0.51 eV, against a mark of 25%), and 11 of 12 measured signs were right. The largest error was 87% (2.6 eV), for O on diamond, where the search found a rebuilt layer that the real surface needn't have. No binding energy was checked on a semiconductor. Against nine measured enthalpies of reactions among main-group gases, the bare electronic energies were off by a mean 2% (0.16 eV) in r²SCAN+rVV10, 8% in RPBE, 5% in rev-vdW-DF2 and 2% in HSE06. Against four of tungsten's fluorides, which also lack spin–orbit coupling, r²SCAN+rVV10 overbound by a mean 7% (0.9 eV). Removal energies haven't been checked against measurements, and aren't etch rates. They can jump by several eV between coverages, with how well the hole heals. Of about 1,600 whose remaining atoms another calculation also reached, a fifth were over 10% lower with the rest in its lowest known form. RPBE's removal energies can be far below the others'. In one test each on Si, TiN and HfO₂, relaxing the slabs in RPBE at its own volume raised them by 1, 5 and 19% (up to 0.65 eV), which closed under a fifth of that difference. A second search, twice as hard and from another seed, ended over 0.05 eV a cell above or below the first in 3 of 78 plain overlayers, and in 33 of 76 rebuilt layers. Those 33 differed by a median 3% of the mean reaction energy (0.04 eV), and four by over 10%. On the same structures and one k-point, VASP differed from our DFT code by a mean 0.7% in both 173 reaction energies (0.01 eV) and 100 removal energies (0.03 eV).", "lowest_structure_in_r²SCAN+rVV10": "The added atoms lie on the surface, and break none of its back bonds.", "reaction_energies_eV (negative is downhill)": [{"reaction": "H(surface) + HCl(g) → Cl(surface) + H₂(g)", "mean_from_the_starting_surface": {"r²SCAN+rVV10": -0.58, "RPBE": -0.29, "rev-vdW-DF2": -0.59, "HSE06": -0.34}, "methods_on_its_sign": "they agree", "mean_from_6_to_9_in_the_cell": {"r²SCAN+rVV10": -0.36, "RPBE": -0.05, "rev-vdW-DF2": -0.35, "HSE06": -0.1}}, {"reaction": "H(surface) + 1/2 Cl₂(g) → Cl(surface) + 1/2 H₂(g)", "mean_from_the_starting_surface": {"r²SCAN+rVV10": -1.54, "RPBE": -1.2, "rev-vdW-DF2": -1.45, "HSE06": -1.32}, "methods_on_its_sign": "they agree"}], "taking_off_an_atom": {"about": "The energy to take one atom of the surface into the gas, alone or with ligands from within 5 Å. PET-MAD-S ranked up to 12 unlike atoms that have enough within that reach, mostly with only their own and the nearest others, and DFT relaxed what the easiest of those left behind. That had no further search, so each value is an upper bound on its reaction's energy in this cell. A lone atom was taken from a modified site. Bonds and moves are net changes, since a like atom can drop into the hole. Only these products were tried.", "from_this_surface": [{"leaves_as": "GeCl(g)", "its_unpaired_electrons_in_r²SCAN+rVV10": 1, "energy_eV": {"r²SCAN+rVV10": 4.2, "RPBE": 2.35, "rev-vdW-DF2": 3.31, "HSE06": 3.77}, "methods_on_the_sign": "they agree", "bonds_cut": {"Ge–Ge": 3}, "net_bonds_gained_by_the_rest": {"Ge–Ge": 2}, "its_ligands": "It had 1 of its 1 ligand already.", "atoms_tried": 8, "largest_move_of_the_rest_Å": 1.33, "doubts": ["Some of these results are doubtful; see the notes after them."], "notes_on_the_results": {"doubts": ["It has little or no gap in r²SCAN+rVV10, and the mesh was chosen for a slab with one."]}}, {"leaves_as": "GeCl₂(g)", "its_unpaired_electrons_in_r²SCAN+rVV10": 0, "energy_eV": {"r²SCAN+rVV10": 2.83, "RPBE": 0.49, "rev-vdW-DF2": 1.72, "HSE06": 2.19}, "methods_on_the_sign": "they agree", "bonds_cut": {"Ge–Ge": 3, "Ge–Cl": 1}, "net_bonds_gained_by_the_rest": {"Ge–Ge": 2}, "its_ligands": "It had 1 of its 2 ligands, and took 1 from other atoms.", "atoms_tried": 7, "largest_move_of_the_rest_Å": 1.24, "doubts": ["Some of these results are doubtful; see the notes after them."], "notes_on_the_results": {"doubts": ["It has little or no gap in r²SCAN+rVV10, and the mesh was chosen for a slab with one."]}}, {"leaves_as": "GeCl₄(g)", "its_unpaired_electrons_in_r²SCAN+rVV10": 0, "energy_eV": {"r²SCAN+rVV10": 3.38, "RPBE": 0.76, "rev-vdW-DF2": 2.3, "HSE06": 2.45}, "methods_on_the_sign": "they agree", "bonds_cut": {"Ge–Ge": 3, "Ge–Cl": 3}, "net_bonds_gained_by_the_rest": {"Ge–Ge": 1}, "its_ligands": "It had 1 of its 4 ligands, and took 3 from other atoms.", "atoms_tried": 4, "largest_move_of_the_rest_Å": 1.19}], "from_the_starting_surface": [{"leaves_as": "GeH(g)", "its_unpaired_electrons_in_r²SCAN+rVV10": 1, "energy_eV": {"r²SCAN+rVV10": 5.27, "RPBE": 4.0, "rev-vdW-DF2": 4.51, "HSE06": 5.09}, "methods_on_the_sign": "they agree", "bonds_cut": {"Ge–Ge": 3}, "net_bonds_gained_by_the_rest": {"Ge–Ge": 2}, "its_ligands": "It had 1 of its 1 ligand already.", "atoms_tried": 2, "largest_move_of_the_rest_Å": 1.29, "doubts": ["Some of these results are doubtful; see the notes after them."], "notes_on_the_results": {"doubts": ["It has little or no gap in r²SCAN+rVV10, and the mesh was chosen for a slab with one."]}}]}, "the_modified_layer": {"about": "All in r²SCAN+rVV10, as means over each group. For the surface's own atoms, two numbers are the values before and after the modification. Bonds are judged by distance. A back bond joins two of the starting surface's atoms, other than H and terminal groups, and counts as broken once it's 25% longer or another atom has gone into it. ICOHP (more negative for a stronger covalent bond, and not a bond energy) and the bond order ICOBI come from our DFT code's own, still provisional projection, and compare only between bonds of the same elements. Bader's charges are left out where their basins are in doubt. Löwdin's depend on the projection, and show only trends.", "added_atoms": [{"atoms": "9 Cl, bonded to 1 Ge", "height_over_those_Å": 1.91, "Bader_charge_e": -0.52, "Löwdin_charge_e": -0.2, "Cl–Ge": {"length_Å": 2.158, "ICOHP_eV": -6.36, "ICOBI": 0.89}}], "lowest_and_highest_added_atom_over_the_starting_top_Å": [0.44, 0.69], "mean_distance_to_the_nearest_like_added_atom_Å": {"Cl": 3.6}, "the_surface's_atoms": [{"atoms": "9 Ge, bonded to 1 Cl of the added atoms", "rise_Å": -0.05, "Bader_charge_e": [0.31, 0.49], "change_of_Löwdin_charge_e": 0.22, "back_bonds_an_atom": {"before": 3.0, "kept": 3.0}, "kept_back_bonds": {"to": "Ge", "length_Å": [2.433, 2.425], "ICOHP_eV": [-5.32, -5.33], "ICOBI": [0.921, 0.859]}}], "broken_back_bonds_in_the_cell": 0}, "levels_eV": {"about": "The edges are the highest filled and lowest empty levels on the mesh, from the vacuum over the top face. The whole slab's are often states of its untreated back, so the upper half's take only levels with a third or more of their weight above about the starting slab's middle, and can jump by 1 eV or more as a level crosses that share. They are a thin slab's, which may be surface states, and aren't the bulk's ionisation energy or electron affinity.", "edges": {"r²SCAN+rVV10": {"before": {"whole_slab": [-4.43, -3.41], "upper_half": [-4.43, -3.41]}, "after": {"whole_slab": [-5.98, -4.94], "upper_half": [-5.98, -4.94]}}, "HSE06": {"before": {"whole_slab": [-4.59, -3.19], "upper_half": [-4.59, -3.19]}, "after": {"whole_slab": [-6.22, -4.79], "upper_half": [-6.22, -4.79]}}}, "rise_of_the_vacuum_level_over_the_held_atoms'_potential": {"r²SCAN+rVV10": 1.57, "RPBE": 1.48, "rev-vdW-DF2": 1.49, "HSE06": 1.64}}, "other_structures": {"others_that_r²SCAN+rVV10_relaxed_to_within_0.01_to_0.2_eV_a_cell": 2, "some_with_other_sites_or_bonds (which needn't be the next lowest)": [{"r²SCAN+rVV10_energy_above_this_one_eV_a_cell": 0.85, "added_atoms": "9 Cl bonded to 1 Ge. Broken bonds of the surface's own: 1. New ones: 1."}]}, "structure": {"about": "Relaxed in r²SCAN+rVV10, in Cartesian Å, and without its 48 deepest atoms.", "cell": [[12.0, 0.0, 0.0], [0.0, 11.313, 0.0], [0.0, 0.0, 30.0]], "added": ["Cl 4.00 9.22 13.13", "Cl 12.00 9.22 13.13", "Cl 8.00 9.22 13.13", "Cl 2.00 0.66 13.12", "Cl 10.00 0.66 13.12", "Cl 6.00 0.66 13.12", "Cl 10.00 5.79 12.88", "Cl 6.00 5.79 12.88", "Cl 2.00 5.79 12.88"], "others": ["H 12.00 3.79 12.41", "H 8.00 3.79 12.41", "H 4.00 3.79 12.41", "Ge 4.00 8.36 11.17", "Ge 8.00 8.36 11.17", "Ge 12.00 8.36 11.17", "Ge 6.00 1.58 11.16", "Ge 2.00 1.58 11.16", "Ge 10.00 1.58 11.16", "Ge 8.00 2.92 11.16", "Ge 4.00 2.92 11.16", "Ge 12.00 2.92 11.16", "Ge 6.00 7.00 11.08", "Ge 10.00 7.00 11.08", "Ge 2.00 7.00 11.08", "Ge 6.00 0.01 9.28", "Ge 2.00 0.01 9.28", "Ge 10.00 0.01 9.28", "Ge 4.00 9.92 9.27", "Ge 8.00 9.92 9.27", "Ge 0.00 9.92 9.27", "Ge 4.00 4.24 9.14", "Ge 8.00 4.24 9.14", "Ge 0.00 4.24 9.14", "Ge 2.00 5.62 9.10", "Ge 6.00 5.62 9.10", "Ge 10.00 5.62 9.10"]}, "run_times": ["r²SCAN+rVV10 relaxation of the starting surface in our DFT code, with other functionals' single points (84 atoms): 1,181 s on 16 vCPUs (AMD EPYC).", "r²SCAN+rVV10 relaxations of a gas in our DFT code, with other functionals' single points, 7 runs (2 to 5 atoms): 29 to 582 s each on 8 vCPUs (AMD EPYC).", "relaxations with the treatment undone, on the learned potential PET-MAD-S (1.6): 107 s on 16 vCPUs (AMD EPYC 9755).", "r²SCAN+rVV10 relaxations of the surfaces that products leave behind, in our DFT code, with other functionals' single points, 2 runs (79 to 82 atoms): 1,580 to 6,979 s each on 16 vCPUs (AMD EPYC).", "HSE06 single points in our DFT code, from r²SCAN+rVV10's states, 2 runs (84 atoms): 108 to 191 s each on one H100.", "a look for atoms to remove, on the learned potential PET-MAD-S (1.6), 2 runs: 17 to 32 s each on 16 vCPUs (Intel Xeon).", "basin hopping on the learned potentials PET-MAD-XS and PET-MAD-S (1.6), 2 runs (84 atoms): 1,297 to 1,329 s each on 16 vCPUs (AMD EPYC).", "r²SCAN+rVV10 relaxations of a coverage's candidates in our DFT code, with other functionals' single points (84 atoms): 2,375 s on 16 vCPUs (AMD EPYC).", "relaxations with a learned potential, and not DFT, 5 runs (84 atoms): 1 s each on one shared H100."]}